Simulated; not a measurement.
{"formula": "C8H9BrF3NO", "space_group": "P1", "property": "electric field gradients and quadrupole couplings", "method": {"name": "r²SCAN+rVV10", "program": "dft", "known_error": "In our tests on 74 crystals, 83 quadrupole couplings of various elements lay typically 10% from the measured ones, and within 25% four times in five, though small ones can be far off."}, "notes": ["The gradients are for atoms at rest. Vzz is the tensor's principal value of largest size. A coupling is the size of eQVzz/h, for the isotope's tabulated quadrupole moment Q (Stone, IAEA, INDC(NDS)-0833, 2021). A site's number counts its element's sites in the structure's order.", "Our tests had no ²H, and no ¹⁴N in a molecule. Where water or a CH₃, NH₃ or NH₄ group turns, a measured coupling is an average, and can be far smaller.", "The remaining notes are on the crystal's structure and ground state.", "In a crystal of molecules, the gap in r²SCAN+rVV10 was typically 35 to 45% narrower than by G₀W₀ in our tests."], "caution": "Some of these results are doubtful; see the notes after them.", "structure": {"cell": {"a": 4.954, "b": 7.467, "c": 13.318, "alpha": 102.26, "beta": 92.65, "gamma": 106.15}, "sites": [["C", "1a", 0, 0, 0], ["C", "1a", 0.0297, 0.9587, 0.4654], ["C", "1a", 0.0701, 0.3502, 0.3986], ["C", "1a", 0.1047, 0.4802, 0.3234], ["C", "1a", 0.174, 0.1399, 0.9664], ["C", "1a", 0.2308, 0.7697, 0.902], ["C", "1a", 0.2902, 0.9011, 0.8277], ["C", "1a", 0.3666, 0.113, 0.8847], ["C", "1a", 0.5399, 0.4031, 0.6808], ["C", "1a", 0.583, 0.2983, 0.7657], ["C", "1a", 0.6476, 0.2579, 0.2284], ["C", "1a", 0.7057, 0.1159, 0.262], ["C", "1a", 0.819, 0.4636, 0.2688], ["C", "1a", 0.8986, 0.8422, 0.5437], ["C", "1a", 0.9435, 0.1386, 0.3421], ["C", "1a", 0.9778, 0.7927, 0.9585], ["H", "1a", 0.1074, 0.0858, 0.304], ["H", "1a", 0.102, 0.8691, 0.7733], ["H", "1a", 0.1916, 0.6208, 0.8602], ["H", "1a", 0.2117, 0.6284, 0.364], ["H", "1a", 0.1634, 0.2426, 0.7866], ["H", "1a", 0.2718, 0.366, 0.4415], ["H", "1a", 0.2381, 0.4392, 0.2649], ["H", "1a", 0.4146, 0.805, 0.9593], ["H", "1a", 0.4623, 0.881, 0.7824], ["H", "1a", 0.4748, 0.2251, 0.1679], ["H", "1a", 0.5857, 0.1625, 0.921], ["H", "1a", 0.6455, 0.9978, 0.4333], ["H", "1a", 0.6996, 0.538, 0.3213], ["H", "1a", 0.7811, 0.7221, 0.9068], ["H", "1a", 0.8443, 0.5339, 0.2041], ["H", "1a", 0.9294, 0.3871, 0.455], ["H", "1a", 0.8744, 0.0358, 0.0616], ["H", "1a", 0.9579, 0.7219, 0.023], ["O", "1a", 0.2816, 0.9872, 0.4553], ["O", "1a", 0.8211, 0.2891, 0.7872], ["N", "1a", 0.3543, 0.2287, 0.8098], ["N", "1a", 0.8487, 0.0204, 0.4156], ["Br", "1a", 0.2113, 0.4018, 0.0306], ["Br", "1a", 0.4914, 0.8554, 0.1999], ["F", "1a", 0.0743, 0.753, 0.574], ["F", "1a", 0.2675, 0.3719, 0.648], ["F", "1a", 0.6696, 0.3475, 0.5994], ["F", "1a", 0.6513, 0.7094, 0.5033], ["F", "1a", 0.6556, 0.5937, 0.7165], ["F", "1a", 0.8475, 0.959, 0.6277]], "relaxed_in": "r²SCAN+rVV10", "starting_structure": "a measured one from the Crystallography Open Database"}, "values": {"sites": {"C1": {"Vzz_1e21_V_per_m2": 2.75, "asymmetry": 0.22}, "C2": {"Vzz_1e21_V_per_m2": 2.71, "asymmetry": 0.18}, "C3": {"Vzz_1e21_V_per_m2": 1.07, "asymmetry": 0.48}, "C4": {"Vzz_1e21_V_per_m2": -0.68, "asymmetry": 0.87}, "C5": {"Vzz_1e21_V_per_m2": 3.52, "asymmetry": 0.87}, "C6": {"Vzz_1e21_V_per_m2": -0.68, "asymmetry": 0.86}, "C7": {"Vzz_1e21_V_per_m2": 1.05, "asymmetry": 0.45}, "C8": {"Vzz_1e21_V_per_m2": 3.0, "asymmetry": 0.51}, "C9": {"Vzz_1e21_V_per_m2": -4.01, "asymmetry": 0.03}, "C10": {"Vzz_1e21_V_per_m2": 2.72, "asymmetry": 0.2}, "C11": {"Vzz_1e21_V_per_m2": 2.77, "asymmetry": 0.22}, "C12": {"Vzz_1e21_V_per_m2": 3.56, "asymmetry": 0.86}, "C13": {"Vzz_1e21_V_per_m2": 0.85, "asymmetry": 0.41}, "C14": {"Vzz_1e21_V_per_m2": -3.99, "asymmetry": 0.04}, "C15": {"Vzz_1e21_V_per_m2": 2.96, "asymmetry": 0.48}, "C16": {"Vzz_1e21_V_per_m2": 0.84, "asymmetry": 0.42}, "H1": {"Vzz_1e21_V_per_m2": 2.57, "asymmetry": 0.05, "isotope": "2H", "quadrupole_coupling_size_MHz": 0.178, "highest_NQR_line_MHz": 0.136}, "H2": {"Vzz_1e21_V_per_m2": 2.73, "asymmetry": 0.03, "isotope": "2H", "quadrupole_coupling_size_MHz": 0.189, "highest_NQR_line_MHz": 0.143}, "H3": {"Vzz_1e21_V_per_m2": 2.75, "asymmetry": 0.02, "isotope": "2H", "quadrupole_coupling_size_MHz": 0.19, "highest_NQR_line_MHz": 0.143}, "H4": {"Vzz_1e21_V_per_m2": 2.74, "asymmetry": 0.02, "isotope": "2H", "quadrupole_coupling_size_MHz": 0.189, "highest_NQR_line_MHz": 0.143}, "H5": {"Vzz_1e21_V_per_m2": 3.05, "asymmetry": 0.19, "isotope": "2H", "quadrupole_coupling_size_MHz": 0.211, "highest_NQR_line_MHz": 0.168}, "H6": {"Vzz_1e21_V_per_m2": 2.75, "asymmetry": 0.03, "isotope": "2H", "quadrupole_coupling_size_MHz": 0.19, "highest_NQR_line_MHz": 0.144}, "H7": {"Vzz_1e21_V_per_m2": 2.74, "asymmetry": 0.02, "isotope": "2H", "quadrupole_coupling_size_MHz": 0.189, "highest_NQR_line_MHz": 0.143}, "H8": {"Vzz_1e21_V_per_m2": 2.74, "asymmetry": 0.02, "isotope": "2H", "quadrupole_coupling_size_MHz": 0.189, "highest_NQR_line_MHz": 0.143}, "H9": {"Vzz_1e21_V_per_m2": 2.74, "asymmetry": 0.03, "isotope": "2H", "quadrupole_coupling_size_MHz": 0.19, "highest_NQR_line_MHz": 0.144}, "H10": {"Vzz_1e21_V_per_m2": 2.82, "asymmetry": 0.05, "isotope": "2H", "quadrupole_coupling_size_MHz": 0.195, "highest_NQR_line_MHz": 0.149}, "H11": {"Vzz_1e21_V_per_m2": 2.57, "asymmetry": 0.04, "isotope": "2H", "quadrupole_coupling_size_MHz": 0.178, "highest_NQR_line_MHz": 0.135}, "H12": {"Vzz_1e21_V_per_m2": 3.05, "asymmetry": 0.21, "isotope": "2H", "quadrupole_coupling_size_MHz": 0.211, "highest_NQR_line_MHz": 0.169}, "H13": {"Vzz_1e21_V_per_m2": 2.7, "asymmetry": 0.03, "isotope": "2H", "quadrupole_coupling_size_MHz": 0.187, "highest_NQR_line_MHz": 0.142}, "H14": {"Vzz_1e21_V_per_m2": 2.73, "asymmetry": 0.03, "isotope": "2H", "quadrupole_coupling_size_MHz": 0.188, "highest_NQR_line_MHz": 0.143}, "H15": {"Vzz_1e21_V_per_m2": 2.73, "asymmetry": 0.03, "isotope": "2H", "quadrupole_coupling_size_MHz": 0.189, "highest_NQR_line_MHz": 0.143}, "H16": {"Vzz_1e21_V_per_m2": 2.72, "asymmetry": 0.03, "isotope": "2H", "quadrupole_coupling_size_MHz": 0.188, "highest_NQR_line_MHz": 0.143}, "H17": {"Vzz_1e21_V_per_m2": 2.82, "asymmetry": 0.05, "isotope": "2H", "quadrupole_coupling_size_MHz": 0.195, "highest_NQR_line_MHz": 0.149}, "H18": {"Vzz_1e21_V_per_m2": 2.74, "asymmetry": 0.03, "isotope": "2H", "quadrupole_coupling_size_MHz": 0.189, "highest_NQR_line_MHz": 0.143}, "O1": {"Vzz_1e21_V_per_m2": -14.8, "asymmetry": 0.32, "isotope": "17O", "quadrupole_coupling_size_MHz": 9.14, "highest_NQR_line_MHz": 2.69}, "O2": {"Vzz_1e21_V_per_m2": -14.4, "asymmetry": 0.37, "isotope": "17O", "quadrupole_coupling_size_MHz": 8.89, "highest_NQR_line_MHz": 2.6}, "N1": {"Vzz_1e21_V_per_m2": -6.46, "asymmetry": 0.43, "isotope": "14N", "quadrupole_coupling_size_MHz": 3.2, "highest_NQR_line_MHz": 2.74}, "N2": {"Vzz_1e21_V_per_m2": -6.84, "asymmetry": 0.39, "isotope": "14N", "quadrupole_coupling_size_MHz": 3.38, "highest_NQR_line_MHz": 2.86}, "Br1": {"Vzz_1e21_V_per_m2": 71.7, "asymmetry": 0.09, "Vzz_axis": "towards a neighbouring C", "isotope": "79Br", "quadrupole_coupling_size_MHz": 535, "highest_NQR_line_MHz": 268}, "Br2": {"Vzz_1e21_V_per_m2": 71.6, "asymmetry": 0.1, "Vzz_axis": "towards a neighbouring C", "isotope": "79Br", "quadrupole_coupling_size_MHz": 535, "highest_NQR_line_MHz": 268}, "F1": {"Vzz_1e21_V_per_m2": 27.5, "asymmetry": 0.06}, "F2": {"Vzz_1e21_V_per_m2": 27.1, "asymmetry": 0.03}, "F3": {"Vzz_1e21_V_per_m2": 27.6, "asymmetry": 0.03}, "F4": {"Vzz_1e21_V_per_m2": 27.3, "asymmetry": 0.03}, "F5": {"Vzz_1e21_V_per_m2": 27.3, "asymmetry": 0.02}, "F6": {"Vzz_1e21_V_per_m2": 27.3, "asymmetry": 0.04}}}, "ground_state": {"method": "r²SCAN+rVV10", "program": "dft", "energy_above_hull_meV_per_atom": 280, "magnetic_order": "none"}, "notes_on_the_results": {"notes": ["By Löwdin's projections, Br1's p orbital along the axis of Vzz holds 1.23 electrons, and the two across it 1.94 each on average; Br2's p orbital along the axis of Vzz holds 1.23 electrons, and the two across it 1.94 each on average. These counts move charge from anions to cations, so they compare only between sites with like neighbours, and to about 0.03 electron. In our tests such counts followed large changes of a gradient, but not always those of about 10%.", "Where the asymmetry is near 1, Vzz's sign and axis say little.", "The remaining notes are on the crystal's structure and ground state.", "The crystal's relaxation moved far from the starting structure.", "Its volume ends 8% smaller than in the measured structure from which it began. The calculation leaves out thermal and zero-point expansion."]}, "run_times": {"this_property": ["r²SCAN+rVV10 single point with electric field gradients (46 atoms, 112 k-points): 33 s on 16 vCPUs (AMD EPYC).", "r²SCAN+rVV10 single point (46 atoms, 112 k-points): 51 s on 16 vCPUs (AMD EPYC).", "Together these used 22 vCPU-minutes."]}}